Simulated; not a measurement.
{"material": "amorphous Al₀.₅Ge₀.₅O₁.₂₇N₀.₃₂ on GaN", "family": "amorphous insulators on GaN and silicon carbide", "design": {"channel": "GaN", "host": "Al", "guest": "Ge", "share": 0.5, "nitrogen": 0.2}, "what": "one periodic stack of amorphous Al₀.₅Ge₀.₅O₁.₂₇N₀.₃₂ and GaN(0001), with two interfaces", "formula": "Al25Ga120Ge25H18N137O71", "method": "Quenched from the melt with the learned potential PET-MAD, and partly relaxed in r²SCAN with the channel's inner planes held. The barriers use this stack's line-up, HSE06 edges for the channel, and dielectric-dependent PBE0 edges for the vibrating glass. The channel is two mirrored halves, whose backs are capped with hydrogen and face each other across a gap.", "check_against_measurements": {"summary": "Barriers for holes were compared with 18 photoemission values from three groups, mostly of simple oxides on GaN. A change of insulator within one group's values was 0.63 eV off, against 1.03 eV for predicting no change, but among the metal oxides alone it was hardly better than predicting no change. Barriers for electrons failed the same check (1.6 eV off, no better than no change), and oxynitrides, the interface's own dipole and the other properties are unchecked.", "properties": {"barrier for holes": {"bar": "missed, with an error in a change of 0.63 eV, where 0.5 was allowed and predicting no change gives 1.03", "least_change_taken_as_resolved": "0.65 eV"}}, "failed": {"barrier for electrons": "an error in a change of 1.63 eV, against a bar of 0.50 and 1.60 for predicting no change"}}, "known_limit": "Against 12 measured cases on GaN and SiC, ten of this method's conduction edges were within about 0.8 eV, as often high as low. MgO's was about 3 eV too low, and that of an oxide of Al and Ti 1.5 eV too high. So a change in the barrier for electrons between insulators was no better than predicting none.", "caveats": ["By our own rule, a cell is partly crystallised if its cations' strongest Bragg peak is over half a perfect crystal's. Glassy ones have 0.15 to 0.4 of it, and some lie between.", "The hybrid's gaps of these glasses can miss those of real films by about 2 eV either way. Silica's is 9.9 eV against a measured 8.9 (Afanas'ev and Stesmans, 2000), and MgO's barriers on GaN are 2.3 eV for holes and 0.1 for electrons, against a measured 1.2 and 2.8 (Supardan and colleagues, 2019)."], "against_photoemission": "This very pair wasn't compared. In the check's Al₂O₃ on GaN, the insulator's conduction edge over the channel's valence edge is 0.13 eV above the median of 3 series of measurements (whose values span 0.8 eV), and the barrier for holes is within 0.1 eV of the median of 2 series of measurements (whose values span 0.8 eV). In the check's Al₀.₆₄Ti₀.₃₆O₁.₆₈ on GaN, the insulator's conduction edge over the channel's valence edge is 1.55 eV above one group's measured value, and the barrier for holes is 0.66 eV above one group's measured value. Nitrogen moves the valence edge, and this design may miss by another amount.", "quench_ps": 13.8, "partly_crystallised": false, "strongest_bragg_peak_of_the_cations": 0.139, "barriers_ev": {"electrons": 1.456, "holes": 0.888}, "r2scan_gap_at_one_k_point_ev": 0.038, "largest_force_left_ev_angstrom": 0.141, "structure_from_learned_potential": {"lattice_angstrom": [[9.567, 5.524, 0.0], [-9.567, 5.524, 0.0], [0.0, 0.0, 48.677]], "sites_fractional": [["Ga", 0.0057, 0.5009, 0.5778], ["Ga", 0.1675, 0.8311, 0.5766], ["Ga", 0.0029, 0.0036, 0.5767], ["Ga", 0.1722, 0.3329, 0.5739], ["Ga", 0.3377, 0.6696, 0.5743], ["Ga", 0.331, 0.1587, 0.5763], ["Ga", 0.4991, 0.5023, 0.5782], ["Ga", 0.6717, 0.8407, 0.576], ["Ga", 0.5021, 0.006, 0.5748], ["Ga", 0.6702, 0.3399, 0.5781], ["Ga", 0.8325, 0.6718, 0.5829], ["Ga", 0.8411, 0.1769, 0.5729], ["N", 0.1684, 0.6663, 0.5627], ["N", 0.332, 0.9952, 0.5618], ["N", 0.1687, 0.1642, 0.5622], ["N", 0.3371, 0.502, 0.5626], ["N", 0.5046, 0.8382, 0.5628], ["N", 0.4962, 0.3341, 0.5638], ["N", 0.6663, 0.6691, 0.5644], ["N", 0.8385, 0.004, 0.562], ["N", 0.6694, 0.175, 0.5616], ["N", 0.8398, 0.5079, 0.5659], ["N", 0.9991, 0.8325, 0.565], ["N", 0.0101, 0.3416, 0.5614], ["Ga", 0.1661, 0.6662, 0.5231], ["Ga", 0.3329, 0.9992, 0.5226], ["Ga", 0.1668, 0.1654, 0.5227], ["Ga", 0.3348, 0.5002, 0.5228], ["Ga", 0.5014, 0.8346, 0.5229], ["Ga", 0.4996, 0.3336, 0.5239], ["Ga", 0.667, 0.6665, 0.5242], ["Ga", 0.8342, 0.0001, 0.5227], ["Ga", 0.6666, 0.1684, 0.5226], ["Ga", 0.8341, 0.5016, 0.5249], ["Ga", 0.9988, 0.8321, 0.5245], ["Ga", 0.0014, 0.3353, 0.5223], ["N", 0.0, 0.5, 0.5099], ["N", 0.1667, 0.8333, 0.5099], ["N", 0.0, 0.0, 0.5099], ["N", 0.1667, 0.3333, 0.5099], ["N", 0.3333, 0.6667, 0.5099], ["N", 0.3333, 0.1667, 0.5099], ["N", 0.5, 0.5, 0.5099], ["N", 0.6667, 0.8333, 0.5099], ["N", 0.5, 0.0, 0.5099], ["N", 0.6667, 0.3333, 0.5099], ["N", 0.8333, 0.6667, 0.5099], ["N", 0.8333, 0.1667, 0.5099], ["Ga", 0.0, 0.5, 0.4697], ["Ga", 0.1667, 0.8333, 0.4697], ["Ga", 0.0, 0.0, 0.4697], ["Ga", 0.1667, 0.3333, 0.4697], ["Ga", 0.3333, 0.6667, 0.4697], ["Ga", 0.3333, 0.1667, 0.4697], ["Ga", 0.5, 0.5, 0.4697], ["Ga", 0.6667, 0.8333, 0.4697], ["Ga", 0.5, 0.0, 0.4697], ["Ga", 0.6667, 0.3333, 0.4697], ["Ga", 0.8333, 0.6667, 0.4697], ["Ga", 0.8333, 0.1667, 0.4697], ["N", 0.1667, 0.6667, 0.4565], ["N", 0.3333, 1.0, 0.4565], ["N", 0.1667, 0.1667, 0.4565], ["N", 0.3333, 0.5, 0.4565], ["N", 0.5, 0.8333, 0.4565], ["N", 0.5, 0.3333, 0.4565], ["N", 0.6667, 0.6667, 0.4565], ["N", 0.8333, 1.0, 0.4565], ["N", 0.6667, 0.1667, 0.4565], ["N", 0.8333, 0.5, 0.4565], ["N", 0.0, 0.8333, 0.4565], ["N", 1.0, 0.3333, 0.4565], ["Ga", 0.1667, 0.6667, 0.4163], ["Ga", 0.3333, 1.0, 0.4163], ["Ga", 0.1667, 0.1667, 0.4163], ["Ga", 0.3333, 0.5, 0.4163], ["Ga", 0.5, 0.8333, 0.4163], ["Ga", 0.5, 0.3333, 0.4163], ["Ga", 0.6667, 0.6667, 0.4163], ["Ga", 0.8333, 1.0, 0.4163], ["Ga", 0.6667, 0.1667, 0.4163], ["Ga", 0.8333, 0.5, 0.4163], ["Ga", 0.0, 0.8333, 0.4163], ["Ga", 1.0, 0.3333, 0.4163], ["N", 0.0, 0.5, 0.4032], ["N", 0.1667, 0.8333, 0.4032], ["N", 0.0, 0.0, 0.4032], ["N", 0.1667, 0.3333, 0.4032], ["N", 0.3333, 0.6667, 0.4032], ["N", 0.3333, 0.1667, 0.4032], ["N", 0.5, 0.5, 0.4032], ["N", 0.6667, 0.8333, 0.4032], ["N", 0.5, 0.0, 0.4032], ["N", 0.6667, 0.3333, 0.4032], ["N", 0.8333, 0.6667, 0.4032], ["N", 0.8333, 0.1667, 0.4032], ["Ga", 0.0, 0.5, 0.363], ["Ga", 0.1667, 0.8333, 0.363], ["Ga", 0.0, 0.0, 0.363], ["Ga", 0.1667, 0.3333, 0.363], ["Ga", 0.3333, 0.6667, 0.363], ["Ga", 0.3333, 0.1667, 0.363], ["Ga", 0.5, 0.5, 0.363], ["Ga", 0.6667, 0.8333, 0.363], ["Ga", 0.5, 0.0, 0.363], ["Ga", 0.6667, 0.3333, 0.363], ["Ga", 0.8333, 0.6667, 0.363], ["Ga", 0.8333, 0.1667, 0.363], ["N", 0.1667, 0.6667, 0.3498], ["N", 0.3333, 1.0, 0.3498], ["N", 0.1667, 0.1667, 0.3498], ["N", 0.3333, 0.5, 0.3498], ["N", 0.5, 0.8333, 0.3498], ["N", 0.5, 0.3333, 0.3498], ["N", 0.6667, 0.6667, 0.3498], ["N", 0.8333, 1.0, 0.3498], ["N", 0.6667, 0.1667, 0.3498], ["N", 0.8333, 0.5, 0.3498], ["N", 0.0, 0.8333, 0.3498], ["N", 1.0, 0.3333, 0.3498], ["H", 0.3333, 1.0, 0.3289], ["H", 0.1667, 0.1667, 0.3289], ["H", 0.3333, 0.5, 0.3289], ["H", 0.5, 0.8333, 0.3289], ["H", 0.6667, 0.6667, 0.3289], ["H", 0.6667, 0.1667, 0.3289], ["H", 0.8333, 0.5, 0.3289], ["H", 0.0, 0.8333, 0.3289], ["H", 1.0, 0.3333, 0.3289], ["Ga", 0.0044, 0.5091, 0.0021], ["Ga", 0.1662, 0.8396, 0.0018], ["Ga", 0.9978, 0.9964, 0.0022], ["Ga", 0.1613, 0.3338, 0.9972], ["Ga", 0.3393, 0.6751, 0.0017], ["Ga", 0.3239, 0.1649, 0.9959], ["Ga", 0.4987, 0.502, 0.9985], ["Ga", 0.6709, 0.841, 0.0001], ["Ga", 0.5035, 0.0088, 0.0011], ["Ga", 0.661, 0.3377, 0.0017], ["Ga", 0.8323, 0.6689, 0.9983], ["Ga", 0.8316, 0.1738, 0.001], ["N", 0.1718, 0.6742, 0.014], ["N", 0.3343, 0.0058, 0.0127], ["N", 0.1623, 0.1699, 0.0125], ["N", 0.3302, 0.5017, 0.0112], ["N", 0.5049, 0.8402, 0.0138], ["N", 0.4892, 0.3315, 0.0129], ["N", 0.6659, 0.6716, 0.0124], ["N", 0.8344, 0.0071, 0.0134], ["N", 0.6668, 0.1739, 0.0146], ["N", 0.8338, 0.5023, 0.0133], ["N", 0.9975, 0.8292, 0.0149], ["N", 0.0015, 0.3396, 0.0132], ["Ga", 0.1675, 0.6679, 0.054], ["Ga", 0.3338, 0.002, 0.053], ["Ga", 0.1672, 0.1679, 0.0526], ["Ga", 0.3328, 0.4992, 0.0524], ["Ga", 0.5013, 0.8346, 0.0536], ["Ga", 0.4972, 0.3323, 0.0528], ["Ga", 0.6668, 0.6671, 0.0527], ["Ga", 0.8334, 0.0008, 0.0535], ["Ga", 0.667, 0.1679, 0.0539], ["Ga", 0.8333, 0.5005, 0.0534], ["Ga", 0.999, 0.8318, 0.0541], ["Ga", 0.001, 0.3339, 0.0532], ["N", 0.0, 0.5, 0.0665], ["N", 0.1667, 0.8333, 0.0665], ["N", 0.0, 0.0, 0.0665], ["N", 0.1667, 0.3333, 0.0665], ["N", 0.3333, 0.6667, 0.0665], ["N", 0.3333, 0.1667, 0.0665], ["N", 0.5, 0.5, 0.0665], ["N", 0.6667, 0.8333, 0.0665], ["N", 0.5, 0.0, 0.0665], ["N", 0.6667, 0.3333, 0.0665], ["N", 0.8333, 0.6667, 0.0665], ["N", 0.8333, 0.1667, 0.0665], ["Ga", 0.0, 0.5, 0.1067], ["Ga", 0.1667, 0.8333, 0.1067], ["Ga", 0.0, 0.0, 0.1067], ["Ga", 0.1667, 0.3333, 0.1067], ["Ga", 0.3333, 0.6667, 0.1067], ["Ga", 0.3333, 0.1667, 0.1067], ["Ga", 0.5, 0.5, 0.1067], ["Ga", 0.6667, 0.8333, 0.1067], ["Ga", 0.5, 0.0, 0.1067], ["Ga", 0.6667, 0.3333, 0.1067], ["Ga", 0.8333, 0.6667, 0.1067], ["Ga", 0.8333, 0.1667, 0.1067], ["N", 0.1667, 0.6667, 0.1199], ["N", 0.3333, 1.0, 0.1199], ["N", 0.1667, 0.1667, 0.1199], ["N", 0.3333, 0.5, 0.1199], ["N", 0.5, 0.8333, 0.1199], ["N", 0.5, 0.3333, 0.1199], ["N", 0.6667, 0.6667, 0.1199], ["N", 0.8333, 1.0, 0.1199], ["N", 0.6667, 0.1667, 0.1199], ["N", 0.8333, 0.5, 0.1199], ["N", 0.0, 0.8333, 0.1199], ["N", 1.0, 0.3333, 0.1199], ["Ga", 0.1667, 0.6667, 0.1601], ["Ga", 0.3333, 1.0, 0.1601], ["Ga", 0.1667, 0.1667, 0.1601], ["Ga", 0.3333, 0.5, 0.1601], ["Ga", 0.5, 0.8333, 0.1601], ["Ga", 0.5, 0.3333, 0.1601], ["Ga", 0.6667, 0.6667, 0.1601], ["Ga", 0.8333, 1.0, 0.1601], ["Ga", 0.6667, 0.1667, 0.1601], ["Ga", 0.8333, 0.5, 0.1601], ["Ga", 0.0, 0.8333, 0.1601], ["Ga", 1.0, 0.3333, 0.1601], ["N", 0.0, 0.5, 0.1732], ["N", 0.1667, 0.8333, 0.1732], ["N", 0.0, 0.0, 0.1732], ["N", 0.1667, 0.3333, 0.1732], ["N", 0.3333, 0.6667, 0.1732], ["N", 0.3333, 0.1667, 0.1732], ["N", 0.5, 0.5, 0.1732], ["N", 0.6667, 0.8333, 0.1732], ["N", 0.5, 0.0, 0.1732], ["N", 0.6667, 0.3333, 0.1732], ["N", 0.8333, 0.6667, 0.1732], ["N", 0.8333, 0.1667, 0.1732], ["Ga", 0.0, 0.5, 0.2134], ["Ga", 0.1667, 0.8333, 0.2134], ["Ga", 0.0, 0.0, 0.2134], ["Ga", 0.1667, 0.3333, 0.2134], ["Ga", 0.3333, 0.6667, 0.2134], ["Ga", 0.3333, 0.1667, 0.2134], ["Ga", 0.5, 0.5, 0.2134], ["Ga", 0.6667, 0.8333, 0.2134], ["Ga", 0.5, 0.0, 0.2134], ["Ga", 0.6667, 0.3333, 0.2134], ["Ga", 0.8333, 0.6667, 0.2134], ["Ga", 0.8333, 0.1667, 0.2134], ["N", 0.1667, 0.6667, 0.2266], ["N", 0.3333, 1.0, 0.2266], ["N", 0.1667, 0.1667, 0.2266], ["N", 0.3333, 0.5, 0.2266], ["N", 0.5, 0.8333, 0.2266], ["N", 0.5, 0.3333, 0.2266], ["N", 0.6667, 0.6667, 0.2266], ["N", 0.8333, 1.0, 0.2266], ["N", 0.6667, 0.1667, 0.2266], ["N", 0.8333, 0.5, 0.2266], ["N", 0.0, 0.8333, 0.2266], ["N", 1.0, 0.3333, 0.2266], ["H", 0.3333, 1.0, 0.2475], ["H", 0.1667, 0.1667, 0.2475], ["H", 0.3333, 0.5, 0.2475], ["H", 0.5, 0.8333, 0.2475], ["H", 0.6667, 0.6667, 0.2475], ["H", 0.6667, 0.1667, 0.2475], ["H", 0.8333, 0.5, 0.2475], ["H", 0.0, 0.8333, 0.2475], ["H", 1.0, 0.3333, 0.2475], ["N", 0.8519, 0.598, 0.731], ["O", 0.4723, 0.1442, 0.7738], ["Al", 0.8271, 0.4741, 0.9048], ["O", 0.5214, 0.9506, 0.6983], ["Ge", 0.1035, 0.8518, 0.6911], ["Al", 0.3592, 0.982, 0.7884], ["O", 0.7948, 0.8132, 0.9192], ["O", 0.1644, 0.3054, 0.6115], ["O", 0.792, 0.1203, 0.8995], ["O", 0.6512, 0.255, 0.8201], ["Al", 0.4069, 0.5964, 0.637], ["Al", 0.5244, 0.8767, 0.9479], ["Al", 0.844, 0.868, 0.631], ["O", 0.2645, 0.4206, 0.7015], ["O", 0.5293, 0.8761, 0.9118], ["Ge", 0.9842, 0.5708, 0.7168], ["O", 0.0105, 0.0794, 0.9309], ["Ge", 0.192, 0.7022, 0.9501], ["Ge", 0.7982, 0.7313, 0.7205], ["Al", 0.605, 0.0613, 0.8347], ["N", 0.0163, 0.2592, 0.8591], ["Ge", 0.8987, 0.7701, 0.9007], ["O", 0.2382, 0.2826, 0.9], ["Al", 0.2658, 0.793, 0.7352], ["Al", 0.5138, 0.7768, 0.8805], ["Al", 0.5664, 0.5748, 0.7788], ["O", 0.9683, 0.6513, 0.9048], ["Ge", 0.1904, 0.5231, 0.6924], ["N", 0.8503, 0.2034, 0.6104], ["N", 0.3077, 0.411, 0.845], ["N", 0.4642, 0.1303, 0.6623], ["O", 0.7459, 0.6705, 0.773], ["Ge", 0.326, 0.5711, 0.8307], ["Al", 0.1263, 0.2575, 0.9268], ["O", 0.1229, 0.3315, 0.9596], ["O", 0.4738, 0.5808, 0.8105], ["O", 0.155, 0.1021, 0.8534], ["O", 0.2453, 0.9037, 0.7125], ["Al", 0.1452, 0.7858, 0.8952], ["O", 0.567, 0.4324, 0.7977], ["O", 0.3624, 0.2297, 0.8165], ["O", 0.0614, 0.536, 0.9634], ["O", 0.4916, 0.5235, 0.6177], ["Ge", 0.0754, 0.2598, 0.7759], ["O", 0.3085, 0.8155, 0.6545], ["O", 0.81, 0.7024, 0.8704], ["Ge", 0.8781, 0.0924, 0.674], ["Ge", 0.4531, 0.4042, 0.8278], ["Al", 0.3533, 0.394, 0.7318], ["O", 0.3404, 0.6638, 0.6121], ["O", 0.5867, 0.4308, 0.8538], ["O", 0.4787, 0.5355, 0.7487], ["O", 0.2163, 0.3096, 0.7552], ["O", 0.801, 0.6172, 0.9625], ["Ge", 0.4909, 0.2905, 0.6836], ["Al", 0.1719, 0.2551, 0.6834], ["O", 0.3778, 0.7096, 0.8554], ["Al", 0.675, 0.2112, 0.9465], ["N", 0.3125, 0.1158, 0.6149], ["Ge", 0.1826, 0.097, 0.8175], ["O", 0.8364, 0.9267, 0.664], ["O", 0.7362, 0.3858, 0.7664], ["N", 0.047, 0.1331, 0.8033], ["Al", 0.6734, 0.3247, 0.8541], ["O", 0.3594, 0.7339, 0.9635], ["O", 0.5323, 0.6363, 0.8838], ["O", 0.5783, 0.1473, 0.8644], ["O", 0.7935, 0.1347, 0.7025], ["O", 0.6793, 0.8803, 0.9614], ["Ge", 0.5022, 0.1888, 0.6261], ["N", 0.0305, 0.2352, 0.6582], ["N", 0.0092, 0.4235, 0.7044], ["O", 0.6335, 0.2711, 0.7005], ["O", 0.1167, 0.6316, 0.7417], ["O", 0.5696, 0.1409, 0.9176], ["O", 0.9665, 0.86, 0.7067], ["O", 0.0857, 0.9005, 0.9107], ["N", 0.5234, 0.0367, 0.6132], ["O", 0.9542, 0.9161, 0.9675], ["Al", 0.1972, 0.6618, 0.6304], ["O", 0.7721, 0.0998, 0.8234], ["O", 0.0345, 0.3447, 0.9134], ["Ge", 0.5993, 0.2911, 0.7884], ["O", 0.053, 0.4966, 0.6157], ["O", 0.6241, 0.3233, 0.9641], ["O", 0.7078, 0.0822, 0.6582], ["N", 0.6729, 0.4904, 0.911], ["O", 0.5792, 0.4517, 0.6662], ["O", 0.8293, 0.2087, 0.9638], ["O", 0.3476, 0.8625, 0.7648], ["Al", 0.3001, 0.8028, 0.8379], ["Ge", 0.9507, 0.2037, 0.8243], ["Ge", 0.1814, 0.2638, 0.8663], ["O", 0.141, 0.9394, 0.6599], ["Ge", 0.9114, 0.2838, 0.8845], ["O", 0.2789, 0.2407, 0.6599], ["O", 0.1794, 0.8018, 0.6139], ["O", 0.2275, 0.5437, 0.6561], ["Ge", 0.8338, 0.5735, 0.7686], ["N", 0.2245, 0.6409, 0.8153], ["O", 0.0091, 0.0075, 0.6155], ["Al", 0.108, 0.9871, 0.9444], ["O", 0.2526, 0.119, 0.9611], ["O", 0.4355, 0.9512, 0.8196], ["N", 0.7919, 0.6868, 0.6204], ["O", 0.5033, 0.4958, 0.9612], ["Ge", 0.6119, 0.0577, 0.8926], ["O", 0.2014, 0.9668, 0.8022], ["N", 0.6372, 0.3583, 0.6155], ["Al", 0.2731, 0.9489, 0.6386], ["Al", 0.643, 0.513, 0.6329], ["Al", 0.6381, 0.5684, 0.8811], ["Ge", 0.9498, 0.25, 0.7202], ["Ge", 0.6066, 0.1197, 0.684], ["O", 0.7028, 0.8979, 0.6138], ["O", 0.5042, 0.7234, 0.6618], ["O", 0.9272, 0.2164, 0.7546], ["Ge", 0.4249, 0.8045, 0.6782], ["O", 0.0314, 0.1565, 0.7069], ["O", 0.155, 0.8284, 0.9632], ["O", 0.385, 0.2828, 0.7109], ["O", 0.2079, 0.8274, 0.8631], ["O", 0.5945, 0.9418, 0.8637], ["Al", 0.9733, 0.3616, 0.9468], ["N", 0.0379, 0.3624, 0.801], ["O", 0.3143, 0.6933, 0.7055], ["Ge", 0.6934, 0.0577, 0.6221], ["O", 0.8319, 0.3737, 0.932], ["N", 0.8374, 0.389, 0.8733], ["O", 0.2331, 0.728, 0.9162], ["O", 0.5447, 0.0292, 0.9641], ["Al", 0.8453, 0.9408, 0.9436], ["Ge", 0.059, 0.5362, 0.7993], ["Al", 0.02, 0.32, 0.6267], ["O", 0.0461, 0.6671, 0.6852], ["Ge", 0.645, 0.4882, 0.9468], ["Al", 0.1755, 0.1621, 0.6303], ["N", 0.9611, 0.6168, 0.795]]}, "structure_after_r2scan": {"lattice_angstrom": [[9.567, 5.524, 0.0], [-9.567, 5.524, 0.0], [0.0, 0.0, 48.677]], "sites_fractional": [["Ga", 0.0038, 0.4973, 0.5773], ["Ga", 0.1665, 0.8259, 0.5763], ["Ga", 0.0003, 0.9978, 0.5759], ["Ga", 0.168, 0.3276, 0.5746], ["Ga", 0.3365, 0.6651, 0.5746], ["Ga", 0.3312, 0.1541, 0.5765], ["Ga", 0.4969, 0.498, 0.5787], ["Ga", 0.6692, 0.836, 0.5757], ["Ga", 0.4994, 0.0017, 0.5753], ["Ga", 0.6673, 0.3355, 0.578], ["Ga", 0.8307, 0.6671, 0.5817], ["Ga", 0.8367, 0.1712, 0.5734], ["N", 0.1678, 0.6618, 0.5627], ["N", 0.3304, 0.9911, 0.5619], ["N", 0.1681, 0.1608, 0.5627], ["N", 0.3343, 0.4966, 0.5633], ["N", 0.5022, 0.8343, 0.5632], ["N", 0.4946, 0.3308, 0.5641], ["N", 0.6636, 0.6646, 0.5645], ["N", 0.8362, 0.9999, 0.5621], ["N", 0.6663, 0.1705, 0.562], ["N", 0.8372, 0.5033, 0.5657], ["N", 0.9986, 0.8281, 0.5647], ["N", 0.0059, 0.3359, 0.5619], ["Ga", 0.1663, 0.6659, 0.5229], ["Ga", 0.3328, 0.9989, 0.5225], ["Ga", 0.1671, 0.1655, 0.5228], ["Ga", 0.3343, 0.4994, 0.5231], ["Ga", 0.5008, 0.8341, 0.5229], ["Ga", 0.4992, 0.3333, 0.5238], ["Ga", 0.6665, 0.6658, 0.524], ["Ga", 0.8339, 0.9999, 0.5225], ["Ga", 0.6662, 0.1679, 0.5227], ["Ga", 0.8338, 0.501, 0.5245], ["Ga", 0.9991, 0.8316, 0.524], ["Ga", 0.001, 0.3346, 0.5224], ["N", 0.0, 0.5, 0.5099], ["N", 0.1667, 0.8333, 0.5099], ["N", 0.0, 0.0, 0.5099], ["N", 0.1667, 0.3333, 0.5099], ["N", 0.3333, 0.6667, 0.5099], ["N", 0.3333, 0.1667, 0.5099], ["N", 0.5, 0.5, 0.5099], ["N", 0.6667, 0.8333, 0.5099], ["N", 0.5, 0.0, 0.5099], ["N", 0.6667, 0.3333, 0.5099], ["N", 0.8333, 0.6667, 0.5099], ["N", 0.8333, 0.1667, 0.5099], ["Ga", 0.0, 0.5, 0.4697], ["Ga", 0.1667, 0.8333, 0.4697], ["Ga", 0.0, 0.0, 0.4697], ["Ga", 0.1667, 0.3333, 0.4697], ["Ga", 0.3333, 0.6667, 0.4697], ["Ga", 0.3333, 0.1667, 0.4697], ["Ga", 0.5, 0.5, 0.4697], ["Ga", 0.6667, 0.8333, 0.4697], ["Ga", 0.5, 0.0, 0.4697], ["Ga", 0.6667, 0.3333, 0.4697], ["Ga", 0.8333, 0.6667, 0.4697], ["Ga", 0.8333, 0.1667, 0.4697], ["N", 0.1667, 0.6667, 0.4565], ["N", 0.3333, 1.0, 0.4565], ["N", 0.1667, 0.1667, 0.4565], ["N", 0.3333, 0.5, 0.4565], ["N", 0.5, 0.8333, 0.4565], ["N", 0.5, 0.3333, 0.4565], ["N", 0.6667, 0.6667, 0.4565], ["N", 0.8333, 1.0, 0.4565], ["N", 0.6667, 0.1667, 0.4565], ["N", 0.8333, 0.5, 0.4565], ["N", 0.0, 0.8333, 0.4565], ["N", 1.0, 0.3333, 0.4565], ["Ga", 0.1667, 0.6667, 0.4163], ["Ga", 0.3333, 1.0, 0.4163], ["Ga", 0.1667, 0.1667, 0.4163], ["Ga", 0.3333, 0.5, 0.4163], ["Ga", 0.5, 0.8333, 0.4163], ["Ga", 0.5, 0.3333, 0.4163], ["Ga", 0.6667, 0.6667, 0.4163], ["Ga", 0.8333, 1.0, 0.4163], ["Ga", 0.6667, 0.1667, 0.4163], ["Ga", 0.8333, 0.5, 0.4163], ["Ga", 0.0, 0.8333, 0.4163], ["Ga", 1.0, 0.3333, 0.4163], ["N", 0.0, 0.5, 0.4032], ["N", 0.1667, 0.8333, 0.4032], ["N", 0.0, 0.0, 0.4032], ["N", 0.1667, 0.3333, 0.4032], ["N", 0.3333, 0.6667, 0.4032], ["N", 0.3333, 0.1667, 0.4032], ["N", 0.5, 0.5, 0.4032], ["N", 0.6667, 0.8333, 0.4032], ["N", 0.5, 0.0, 0.4032], ["N", 0.6667, 0.3333, 0.4032], ["N", 0.8333, 0.6667, 0.4032], ["N", 0.8333, 0.1667, 0.4032], ["Ga", 0.0, 0.5, 0.363], ["Ga", 0.1667, 0.8333, 0.363], ["Ga", 0.0, 0.0, 0.363], ["Ga", 0.1667, 0.3333, 0.363], ["Ga", 0.3333, 0.6667, 0.363], ["Ga", 0.3333, 0.1667, 0.363], ["Ga", 0.5, 0.5, 0.363], ["Ga", 0.6667, 0.8333, 0.363], ["Ga", 0.5, 0.0, 0.363], ["Ga", 0.6667, 0.3333, 0.363], ["Ga", 0.8333, 0.6667, 0.363], ["Ga", 0.8333, 0.1667, 0.363], ["N", 0.1667, 0.6667, 0.3498], ["N", 0.3333, 1.0, 0.3498], ["N", 0.1667, 0.1667, 0.3498], ["N", 0.3333, 0.5, 0.3498], ["N", 0.5, 0.8333, 0.3498], ["N", 0.5, 0.3333, 0.3498], ["N", 0.6667, 0.6667, 0.3498], ["N", 0.8333, 1.0, 0.3498], ["N", 0.6667, 0.1667, 0.3498], ["N", 0.8333, 0.5, 0.3498], ["N", 0.0, 0.8333, 0.3498], ["N", 1.0, 0.3333, 0.3498], ["H", 0.3333, 1.0, 0.3289], ["H", 0.1667, 0.1667, 0.3289], ["H", 0.3333, 0.5, 0.3289], ["H", 0.5, 0.8333, 0.3289], ["H", 0.6667, 0.6667, 0.3289], ["H", 0.6667, 0.1667, 0.3289], ["H", 0.8333, 0.5, 0.3289], ["H", 0.0, 0.8333, 0.3289], ["H", 1.0, 0.3333, 0.3289], ["Ga", 0.0042, 0.507, 0.0021], ["Ga", 0.1663, 0.8378, 0.0017], ["Ga", 0.9977, 0.9943, 0.0019], ["Ga", 0.1613, 0.3317, 0.9971], ["Ga", 0.3394, 0.6735, 0.0017], ["Ga", 0.3237, 0.1627, 0.9958], ["Ga", 0.4989, 0.5003, 0.9987], ["Ga", 0.6711, 0.8396, 0.9999], ["Ga", 0.5034, 0.0064, 0.0011], ["Ga", 0.6609, 0.3349, 0.0017], ["Ga", 0.832, 0.6669, 0.9982], ["Ga", 0.832, 0.1718, 0.0012], ["N", 0.1717, 0.6726, 0.0139], ["N", 0.3346, 0.004, 0.0126], ["N", 0.1623, 0.168, 0.0124], ["N", 0.3303, 0.5002, 0.0112], ["N", 0.5051, 0.8384, 0.0137], ["N", 0.49, 0.33, 0.0128], ["N", 0.6662, 0.6703, 0.0123], ["N", 0.8348, 0.0052, 0.0133], ["N", 0.6669, 0.1718, 0.0146], ["N", 0.8337, 0.5003, 0.0133], ["N", 0.9978, 0.8277, 0.0148], ["N", 0.0019, 0.3382, 0.0132], ["Ga", 0.1674, 0.6678, 0.0539], ["Ga", 0.3339, 0.0018, 0.0529], ["Ga", 0.1671, 0.1677, 0.0525], ["Ga", 0.3327, 0.4989, 0.0524], ["Ga", 0.5014, 0.8344, 0.0536], ["Ga", 0.4973, 0.332, 0.0527], ["Ga", 0.6668, 0.6671, 0.0526], ["Ga", 0.8334, 0.0006, 0.0534], ["Ga", 0.6668, 0.1676, 0.0539], ["Ga", 0.8332, 0.5003, 0.0533], ["Ga", 0.9991, 0.8316, 0.054], ["Ga", 0.001, 0.3338, 0.0532], ["N", 0.0, 0.5, 0.0665], ["N", 0.1667, 0.8333, 0.0665], ["N", 0.0, 0.0, 0.0665], ["N", 0.1667, 0.3333, 0.0665], ["N", 0.3333, 0.6667, 0.0665], ["N", 0.3333, 0.1667, 0.0665], ["N", 0.5, 0.5, 0.0665], ["N", 0.6667, 0.8333, 0.0665], ["N", 0.5, 0.0, 0.0665], ["N", 0.6667, 0.3333, 0.0665], ["N", 0.8333, 0.6667, 0.0665], ["N", 0.8333, 0.1667, 0.0665], ["Ga", 0.0, 0.5, 0.1067], ["Ga", 0.1667, 0.8333, 0.1067], ["Ga", 0.0, 0.0, 0.1067], ["Ga", 0.1667, 0.3333, 0.1067], ["Ga", 0.3333, 0.6667, 0.1067], ["Ga", 0.3333, 0.1667, 0.1067], ["Ga", 0.5, 0.5, 0.1067], ["Ga", 0.6667, 0.8333, 0.1067], ["Ga", 0.5, 0.0, 0.1067], ["Ga", 0.6667, 0.3333, 0.1067], ["Ga", 0.8333, 0.6667, 0.1067], ["Ga", 0.8333, 0.1667, 0.1067], ["N", 0.1667, 0.6667, 0.1199], ["N", 0.3333, 1.0, 0.1199], ["N", 0.1667, 0.1667, 0.1199], ["N", 0.3333, 0.5, 0.1199], ["N", 0.5, 0.8333, 0.1199], ["N", 0.5, 0.3333, 0.1199], ["N", 0.6667, 0.6667, 0.1199], ["N", 0.8333, 1.0, 0.1199], ["N", 0.6667, 0.1667, 0.1199], ["N", 0.8333, 0.5, 0.1199], ["N", 0.0, 0.8333, 0.1199], ["N", 1.0, 0.3333, 0.1199], ["Ga", 0.1667, 0.6667, 0.1601], ["Ga", 0.3333, 1.0, 0.1601], ["Ga", 0.1667, 0.1667, 0.1601], ["Ga", 0.3333, 0.5, 0.1601], ["Ga", 0.5, 0.8333, 0.1601], ["Ga", 0.5, 0.3333, 0.1601], ["Ga", 0.6667, 0.6667, 0.1601], ["Ga", 0.8333, 1.0, 0.1601], ["Ga", 0.6667, 0.1667, 0.1601], ["Ga", 0.8333, 0.5, 0.1601], ["Ga", 0.0, 0.8333, 0.1601], ["Ga", 1.0, 0.3333, 0.1601], ["N", 0.0, 0.5, 0.1732], ["N", 0.1667, 0.8333, 0.1732], ["N", 0.0, 0.0, 0.1732], ["N", 0.1667, 0.3333, 0.1732], ["N", 0.3333, 0.6667, 0.1732], ["N", 0.3333, 0.1667, 0.1732], ["N", 0.5, 0.5, 0.1732], ["N", 0.6667, 0.8333, 0.1732], ["N", 0.5, 0.0, 0.1732], ["N", 0.6667, 0.3333, 0.1732], ["N", 0.8333, 0.6667, 0.1732], ["N", 0.8333, 0.1667, 0.1732], ["Ga", 0.0, 0.5, 0.2134], ["Ga", 0.1667, 0.8333, 0.2134], ["Ga", 0.0, 0.0, 0.2134], ["Ga", 0.1667, 0.3333, 0.2134], ["Ga", 0.3333, 0.6667, 0.2134], ["Ga", 0.3333, 0.1667, 0.2134], ["Ga", 0.5, 0.5, 0.2134], ["Ga", 0.6667, 0.8333, 0.2134], ["Ga", 0.5, 0.0, 0.2134], ["Ga", 0.6667, 0.3333, 0.2134], ["Ga", 0.8333, 0.6667, 0.2134], ["Ga", 0.8333, 0.1667, 0.2134], ["N", 0.1667, 0.6667, 0.2266], ["N", 0.3333, 1.0, 0.2266], ["N", 0.1667, 0.1667, 0.2266], ["N", 0.3333, 0.5, 0.2266], ["N", 0.5, 0.8333, 0.2266], ["N", 0.5, 0.3333, 0.2266], ["N", 0.6667, 0.6667, 0.2266], ["N", 0.8333, 1.0, 0.2266], ["N", 0.6667, 0.1667, 0.2266], ["N", 0.8333, 0.5, 0.2266], ["N", 0.0, 0.8333, 0.2266], ["N", 1.0, 0.3333, 0.2266], ["H", 0.3333, 1.0, 0.2475], ["H", 0.1667, 0.1667, 0.2475], ["H", 0.3333, 0.5, 0.2475], ["H", 0.5, 0.8333, 0.2475], ["H", 0.6667, 0.6667, 0.2475], ["H", 0.6667, 0.1667, 0.2475], ["H", 0.8333, 0.5, 0.2475], ["H", 0.0, 0.8333, 0.2475], ["H", 1.0, 0.3333, 0.2475], ["N", 0.8606, 0.5886, 0.7354], ["O", 0.4421, 0.1215, 0.7749], ["Al", 0.8236, 0.4646, 0.9048], ["O", 0.4987, 0.9351, 0.7005], ["Ge", 0.0798, 0.7956, 0.6903], ["Al", 0.3451, 0.9587, 0.7902], ["O", 0.7926, 0.8055, 0.919], ["O", 0.1513, 0.292, 0.6125], ["O", 0.7965, 0.1054, 0.8977], ["O", 0.6406, 0.2427, 0.8192], ["Al", 0.4032, 0.5876, 0.6384], ["Al", 0.5239, 0.8719, 0.9475], ["Al", 0.8426, 0.8614, 0.6306], ["O", 0.2522, 0.4052, 0.7003], ["O", 0.5272, 0.862, 0.9113], ["Ge", 0.972, 0.5272, 0.7247], ["O", 0.0116, 0.0732, 0.9305], ["Ge", 0.1912, 0.6976, 0.95], ["Ge", 0.766, 0.6681, 0.7153], ["Al", 0.6004, 0.0378, 0.8345], ["N", 0.0195, 0.266, 0.8575], ["Ge", 0.896, 0.7629, 0.9002], ["O", 0.2372, 0.2815, 0.8992], ["Al", 0.2507, 0.7593, 0.7382], ["Al", 0.5036, 0.7571, 0.8799], ["Al", 0.5438, 0.5641, 0.7811], ["O", 0.9632, 0.6413, 0.9042], ["Ge", 0.1638, 0.5025, 0.6926], ["N", 0.8414, 0.1898, 0.6114], ["N", 0.3029, 0.3953, 0.842], ["N", 0.4759, 0.1368, 0.6647], ["O", 0.7248, 0.6436, 0.7775], ["Ge", 0.3305, 0.5651, 0.8287], ["Al", 0.126, 0.2519, 0.9266], ["O", 0.1218, 0.3261, 0.9594], ["O", 0.4815, 0.6111, 0.8099], ["O", 0.1304, 0.0818, 0.8565], ["O", 0.1838, 0.8467, 0.7191], ["Al", 0.1397, 0.7745, 0.8949], ["O", 0.5167, 0.3995, 0.7982], ["O", 0.3589, 0.1823, 0.827], ["O", 0.0606, 0.5313, 0.9632], ["O", 0.4907, 0.5153, 0.6194], ["Ge", 0.076, 0.2302, 0.7747], ["O", 0.3036, 0.7997, 0.6558], ["O", 0.8057, 0.6926, 0.8701], ["Ge", 0.8671, 0.0855, 0.6741], ["Ge", 0.4394, 0.3624, 0.8317], ["Al", 0.3482, 0.388, 0.7306], ["O", 0.3398, 0.654, 0.6127], ["O", 0.5846, 0.4126, 0.855], ["O", 0.4565, 0.5263, 0.7506], ["O", 0.2041, 0.2754, 0.7511], ["O", 0.7989, 0.6106, 0.9626], ["Ge", 0.5213, 0.2978, 0.6866], ["Al", 0.148, 0.2441, 0.6819], ["O", 0.3605, 0.6882, 0.8562], ["Al", 0.6752, 0.2041, 0.9465], ["N", 0.3121, 0.106, 0.6156], ["Ge", 0.1735, 0.0678, 0.8219], ["O", 0.8412, 0.9277, 0.6627], ["O", 0.6994, 0.3672, 0.766], ["N", 0.059, 0.1291, 0.8056], ["Al", 0.6704, 0.3062, 0.8536], ["O", 0.3587, 0.7304, 0.9634], ["O", 0.5227, 0.6167, 0.8829], ["O", 0.5806, 0.129, 0.8638], ["O", 0.7752, 0.1048, 0.7045], ["O", 0.6795, 0.8767, 0.961], ["Ge", 0.5009, 0.1806, 0.6278], ["N", 0.0061, 0.2527, 0.6619], ["N", 0.0046, 0.3889, 0.7142], ["O", 0.6504, 0.2631, 0.7033], ["O", 0.1102, 0.5936, 0.752], ["O", 0.5783, 0.1282, 0.9171], ["O", 0.9072, 0.7572, 0.6918], ["O", 0.0826, 0.8905, 0.9107], ["N", 0.5158, 0.026, 0.6144], ["O", 0.9533, 0.911, 0.9674], ["Al", 0.1953, 0.6504, 0.6303], ["O", 0.7736, 0.0975, 0.823], ["O", 0.0311, 0.3358, 0.9132], ["Ge", 0.5695, 0.2688, 0.7892], ["O", 0.048, 0.4903, 0.6153], ["O", 0.6229, 0.3162, 0.9639], ["O", 0.6932, 0.0598, 0.6593], ["N", 0.6696, 0.4813, 0.9112], ["O", 0.6033, 0.4549, 0.6678], ["O", 0.8295, 0.2042, 0.964], ["O", 0.3381, 0.8414, 0.7665], ["Al", 0.2874, 0.7826, 0.8382], ["Ge", 0.9527, 0.2019, 0.8232], ["Ge", 0.1757, 0.2564, 0.8658], ["O", 0.1367, 0.9016, 0.6618], ["Ge", 0.9101, 0.2747, 0.8841], ["O", 0.2385, 0.203, 0.66], ["O", 0.181, 0.792, 0.6136], ["O", 0.2199, 0.5341, 0.6567], ["Ge", 0.8099, 0.5507, 0.7717], ["N", 0.2164, 0.6258, 0.8141], ["O", 0.007, 0.9981, 0.6149], ["Al", 0.1079, 0.9798, 0.9442], ["O", 0.2516, 0.1134, 0.961], ["O", 0.4282, 0.9313, 0.8203], ["N", 0.7928, 0.6801, 0.6198], ["O", 0.5019, 0.4898, 0.9613], ["Ge", 0.6152, 0.0403, 0.8919], ["O", 0.1849, 0.9358, 0.805], ["N", 0.634, 0.3503, 0.6158], ["Al", 0.269, 0.9322, 0.6386], ["Al", 0.6464, 0.5079, 0.6332], ["Al", 0.6355, 0.5576, 0.8807], ["Ge", 0.9328, 0.2054, 0.7236], ["Ge", 0.6043, 0.1045, 0.6865], ["O", 0.6977, 0.8863, 0.614], ["O", 0.4963, 0.7072, 0.6647], ["O", 0.9122, 0.1468, 0.7567], ["Ge", 0.4125, 0.7843, 0.681], ["O", 0.0129, 0.1248, 0.7047], ["O", 0.1537, 0.824, 0.963], ["O", 0.4153, 0.2997, 0.712], ["O", 0.1989, 0.8166, 0.8627], ["O", 0.5938, 0.9203, 0.8628], ["Al", 0.9729, 0.3561, 0.9467], ["N", 0.0365, 0.3482, 0.7957], ["O", 0.299, 0.6718, 0.7085], ["Ge", 0.6842, 0.0426, 0.623], ["O", 0.8309, 0.3669, 0.9319], ["N", 0.8311, 0.376, 0.8737], ["O", 0.23, 0.7198, 0.916], ["O", 0.5441, 0.0237, 0.9641], ["Al", 0.8453, 0.9351, 0.9431], ["Ge", 0.0716, 0.5315, 0.7916], ["Al", 0.0098, 0.3148, 0.6273], ["O", 0.0497, 0.6079, 0.6908], ["Ge", 0.6431, 0.481, 0.9471], ["Al", 0.1723, 0.1485, 0.6278], ["N", 0.9272, 0.558, 0.7983]]}, "definitions": "The barrier for holes is the channel's valence edge less the insulator's, and that for electrons is the insulator's conduction edge less the channel's. By our own rule, the glass's valence edge passes over one filled level for every 20 anions, which in oxides usually puts it 0.2 to 0.7 eV under the highest, and with nitrogen can put it further. Its conduction edge passes over up to as many empty levels that are spread over fewer than ten atoms.", "run_times": ["r²SCAN and HSE06 on the channel's crystal (4 atoms): 11 s on 16 vCPUs (Intel Xeon).", "melt, quench and vibrations of the glass with PET-MAD, 6 runs (119 atoms): 2,036 to 2,453 s each on 4 vCPUs (AMD EPYC).", "r²SCAN relaxation of the glass in the DFT code, 6 runs (119 atoms): 156 to 549 s each on 16 vCPUs (AMD EPYC, Intel Xeon).", "levels of the glass in the DFT code, once with HSE06 and twice with dielectric-dependent PBE0, 6 runs (119 atoms): 254 to 769 s each on 16 vCPUs (AMD EPYC, Intel Xeon).", "melt and quench of the insulator on the channel with PET-MAD, 10 runs (306 atoms): 815 to 2,734 s each on 16 vCPUs (AMD EPYC, Intel Xeon).", "r²SCAN relaxation of the stack in the DFT code, 10 runs (396 atoms): 399 to 2,126 s each on 16 vCPUs (AMD EPYC, Intel Xeon)."]}